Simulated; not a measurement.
{"formula": "Ca4P2Se", "space_group": "Fd-3m", "property": "electric field gradients and quadrupole couplings", "method": {"name": "r²SCAN+rVV10", "program": "dft", "known_error": "In our tests on 74 crystals, 83 quadrupole couplings of various elements lay typically 10% from the measured ones, and within 25% four times in five, though small ones can be far off."}, "notes": ["The gradients are for atoms at rest. Vzz is the tensor's principal value of largest size. A coupling is the size of eQVzz/h, for the isotope's tabulated quadrupole moment Q (Stone, IAEA, INDC(NDS)-0833, 2021).", "The remaining notes are on the crystal's structure and ground state.", "The gap in r²SCAN+rVV10 is typically 20 to 30% too narrow, by our tests."], "structure": {"origin_choice": 2, "cell": {"a": 12.003}, "sites": [["Ca", "32e", 0.2355, 0.2355, 0.2355], ["P", "16c", 0, 0, 0], ["Se", "8b", 0.375, 0.375, 0.375]], "relaxed_in": "r²SCAN+rVV10", "starting_structure": "a calculated one from the Alexandria database"}, "values": {"sites": {"Ca": {"Vzz_1e21_V_per_m2": -1.29, "asymmetry": 0.0, "Vzz_axis": "along ⟨111⟩ (towards a neighbouring Se)", "isotope": "43Ca", "quadrupole_coupling_size_MHz": 1.27, "highest_NQR_line_MHz": 0.272}, "P": {"Vzz_1e21_V_per_m2": -2.44, "asymmetry": 0.0}, "Se": {"Vzz_1e21_V_per_m2": 0.0}}}, "ground_state": {"method": "r²SCAN+rVV10", "program": "dft", "energy_above_hull_meV_per_atom": 96, "magnetic_order": "none"}, "notes_on_the_results": {"notes": ["Among the atoms of Ca, Vzz lies along 4 different directions."]}, "run_times": {"this_property": ["r²SCAN+rVV10 single point with electric field gradients (14 atoms, 5×5×5 k-mesh): 18 s on 4 vCPUs (AMD EPYC)."]}}